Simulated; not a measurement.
{"formula": "Rb2NaRhF6", "space_group": "Fm-3m", "property": "spin–orbit splittings at the band edges", "method": {"name": "r²SCAN with spin–orbit coupling", "program": "dft", "known_error": "In our tests on 11 semiconductors with no atom heavier than tellurium, r²SCAN's split-off energies were typically 5% under the measured ones (in Carrier and Wei, arXiv:cond-mat/0403409), while its gaps are usually too narrow, and its spin splittings have had only one test against measurement (Sakano et al., arXiv:1205.3005)."}, "notes": ["The bands, and so the gap, were made self-consistent with spin–orbit coupling, with no atom moved.", "The crystal has an inversion, which with time reversal keeps every level twofold, so no band's spins are split.", "The remaining notes are on the crystal's structure and ground state.", "In our tests on compounds of Rh, Ir, Pd, Pt or Au with oxygen or a halogen, the gap in r²SCAN was typically 30 to 50% narrower than HSE06's, which may itself be too wide."], "values": {"r²SCAN_gap_without_the_coupling_eV": 2.6, "r²SCAN_gap_with_the_coupling_eV": 2.5, "valence_top_at": "X", "conduction_bottom_at": "X", "valence_split_off_energy_eV": 0.24, "valence_spin_splitting_meV": 0, "valence_spin_splitting_coefficient_α_eV_Å": 0, "conduction_spin_splitting_meV": 0, "conduction_spin_splitting_coefficient_α_eV_Å": 0}, "structure": {"cell": {"a": 8.467}, "sites": [["Rb", "8c", 0.25, 0.25, 0.25], ["Na", "4a", 0, 0, 0], ["Rh", "4b", 0.5, 0.5, 0.5], ["F", "24e", 0.2653, 0, 0]], "relaxed_in": "r²SCAN", "starting_structure": "a measured one from the Crystallography Open Database"}, "ground_state": {"method": "r²SCAN", "program": "dft", "energy_above_hull_meV_per_atom": 0, "magnetic_order": "none"}, "notes_on_the_results": {"notes": ["Without the coupling, the valence edge at X has three levels within 211 meV. With it, the second pair of levels there lies 195 meV lower than the first, and the third 364 meV lower. That fits one threefold level which the crystal field has split, with a split-off energy of 235 meV, though the levels' orbitals weren't examined. The coupling has the reverse of its sign in p orbitals, so papers often give this energy a minus sign.", "Without the coupling, the conduction edge isn't a threefold level that lies clear of the other bands, so it gets no split-off energy."]}, "run_times": {"this_property": ["r²SCAN+SOC single point with band energies (10 atoms, 4×4×4 k-mesh, with a search for the band edges over many further k-points): 6 s on 16 vCPUs (AMD EPYC)."]}}